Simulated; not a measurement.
{"formula": "TiAl3", "space_group": "Pm-3m", "property": "barrier to an atom's migration", "of": {"atom": "Al", "mechanism": "interstitial", "path": "the easiest"}, "method": {"name": "r²SCAN in a supercell, on paths from nudged elastic bands in the learned potential PET-MAD", "program": "The DFT code, with UPET 0.3.1 and ASE 3.30 for the paths", "known_error": "For self-interstitials in our tests, plain r²SCAN was within 0.06 eV of the measured barrier in four pure metals, and 0.8 eV above it in platinum."}, "notes": ["The barrier is the least energy, above the lowest form of one isolated interstitial, at which the hops that were found join into an endless path. The energy to make the interstitial, its binding to other defects, and zero-point motion are left out.", "The supercell has 64 atoms and repeats every 11.2 Å, with the crystal's lattice held. The interstitial is neutral, since the crystal is a metal.", "The potential's own figures and the hops' lengths come from structures that the learned potential PET-MAD relaxed and DFT didn't. The potential was trained on r²SCAN.", "Fixed settings of the search for hops, unless a run says otherwise: BFGS relaxes the defect's forms to 0.015 eV/Å or for 150 steps, whichever comes first. Each hop is first relaxed halfway along, in up to 5 of the roomiest ways past the atoms in between. Only hops that may bear on a barrier, and a few more, get a band, by one of those ways. Another way gets one only if its middle lies below that band's top, so a lower way can be missed. A band starts with 5 to 9 images between its ends, and has springs of 1 eV/Å² and the improved tangent. FIRE moves it to 0.3 eV/Å or for 25 steps, and then, with its top image climbing and looser limits for the others, to 0.04 eV/Å or for 80 steps. A band that passes a resting place is split there. A top image that hasn't settled is then moved on its own, by BFGS. A hop is given up if its ends relax to other places, if over 0.12 eV/Å is left on its top image, or if an atom jumps over 2.2 Å between images. In a larger cell BFGS relaxes each form and saddle to 0.01 eV/Å or for 110 steps, with a saddle kept from moving along its band. Any band still running 120 minutes into the search is stopped, and so is any relaxation at 180 minutes.", "Fixed settings of DFT's correction of a hop: it takes up to 10 quasi-Newton steps, which start from the potential's force constants and move no atom over 0.2 Å. They end once the next is predicted to change the energy by under 0.02 eV, or 0.06 after the last that is allowed, and that change is added. A saddle whose first forces reach 0.15 eV/Å (rms) is also tested by a step off it, if any step is left."], "caution": "Some of these results are doubtful; see the notes after them.", "values": {"barrier_eV": 0.11, "path_crosses_the_crystal": "in all three directions", "hops_calculated_in_DFT": [{"between": "two like forms of the interstitial", "atoms_move_by_Å": [1.17, 1.13, 1.13], "saddle_above_the_lowest_form_eV": 0.11}], "neighbours_of_the_atom_that_moves_farthest": {"at_the_limiting_saddle": "6 Al at 2.34 to 2.51 Å and 6 Ti at 2.92 to 3.36 Å", "nearest_other_atom_there": "Ti at 3.78 Å"}, "by_the_learned_potential_alone": {"barrier_without_size_correction_eV": 0.39, "energies_along_the_limiting_hop_without_size_correction_eV": [0.0, 0.09, 0.3, 0.39, 0.25, 0.07, 0.0], "limiting_hop_bows_by_Å": 0.0}}, "structure": {"cell": {"a": 3.956}, "sites": [["Ti", "1a", 0, 0, 0], ["Al", "3c", 0, 0.5, 0.5]], "relaxed_in": "r²SCAN", "starting_structure": "a calculated one from the Materials Cloud three-dimensional crystals database, as copied in the data set Massive Atomic Diversity"}, "ground_state": {"method": "r²SCAN", "program": "dft", "energy_above_hull_meV_per_atom": 33, "magnetic_order": "none"}, "notes_on_the_results": {"notes": ["As the potential relaxes it in this supercell, without DFT, the interstitial is a pair of Al atoms 2.28 Å apart, in place of one on a site of Al.", "The barrier isn't corrected for the strain between the defect and its periodic copies, which is often worth 0.1 eV. The potential's correction, from a cell of 256 atoms (15.8 Å), wasn't applied, since the potential misses r²SCAN's energy for a form or saddle here by over 0.2 eV.", "On the potential's interstitial and saddle, r²SCAN found forces of 0.11 eV/Å (rms). Relaxing them in r²SCAN moved atoms by up to 0.08 Å. That took 1 step for the interstitial and 1 step for the saddle.", "In the supercell the potential has 0.39 eV for the saddle that limits its own easiest path, and on the same structures, with no atom moved, a second potential, PET-OMat, has 0.15 eV.", "The search follows a limited number of forms and hops, and can miss a lower path. Of 2 candidate hops, all were followed to a saddle, and 1 of those proved to be several hops in a row.", "The remaining notes are on the crystal's structure and ground state.", "The crystal lies 33 meV per atom above another structure of this formula, in space group I4/mmm."]}, "run_times": {"this_property": ["The learned potential PET-MAD, relaxations and nudged elastic bands for an interstitial's hops, then single points of the smaller cell in PET-OMat (65 atoms, at least 2 paths, minima and saddles relaxed again with 257 atoms): 3.6 min on 16 vCPUs (AMD EPYC).", "The learned potential PET-MAD, finite-difference Hessian to precondition DFT's steps, 2 runs (65 atoms): 52 to 53 s each on 4 vCPUs (Intel Xeon).", "r²SCAN single point, 4 runs (65 atoms, 4×4×4 k-mesh): 16 to 41 s each on 16 vCPUs (AMD EPYC), summing to 1.9 min.", "Together these used 94 vCPU-minutes."]}}